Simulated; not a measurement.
{"formula": "Hg2CdO2(SO4)", "space_group": "P-1", "property": "relaxed structure and formation energy", "method": {"name": "r²SCAN", "program": "dft", "known_error": "On oxides and halides in our tests, it missed measured formation enthalpies by 0.07 eV per atom and volumes by 1% on average. Its competing phases and elements may have used any of our builds. Put on one zero, their energies agreed within 0.13 meV per atom in nine of ten, but about one magnetic run in fifty ended in another state."}, "notes": ["A learned potential took the relaxation's first steps, and DFT finished it. No distortion of lower symmetry was looked for, except any that an order of spins or orbitals brings, so the crystal may be unstable against one.", "The values with spin–orbit coupling rest on a further run, with no atom moved. All the others leave it out.", "The hull is built from a list of measured and predicted phases of these elements, in the same method. Most of those were relaxed by a learned potential and then loosely by DFT, which in a few left the potential's cell as it was.", "A label such as Hg1 counts that element's sites, in the structure's order.", "Our list of phases has no other structure of this formula, so none was compared.", "The gap of an oxide of Zn, Cd, In or tetravalent Sn in r²SCAN is often half the real one."], "values": {"formation_energy_eV_per_atom": -1.112, "energy_above_hull_meV_per_atom": 0, "cohesive_energy_eV_per_atom": 3.31, "band_gap_eV": 1.92, "gap_is_direct": false, "least_direct_gap_eV": 2.07, "density_g_per_cm3": 7.21, "volume_Å3_per_atom": 14.77, "magnetic_order": "none", "formation_energy_with_spin_orbit_eV_per_atom": -1.112, "band_gap_with_spin_orbit_eV": 1.93, "least_direct_gap_with_spin_orbit_eV": 2.07, "dimensions_of_bonding": 3, "is_polar": false, "nearest_neighbours_Å": {"S–O": 1.47, "Hg–O": 2.0, "Cd–O": 2.25}, "neighbours": {"Hg1": "3 O (1 at 2.00, 1 at 2.03 and 1 at 2.81 Å, the nearest two 174° apart) [HgO₃, flat, with angles of 90, 91 and 174°; 1 more O at 2.89 Å]", "Hg2": "4 O (2 at 2.01 to 2.05 and 2 at 2.75 to 2.80 Å, the nearest two 174° apart) [HgO₄, with angles of 77 to 174°; 3 more O at 3.04 to 3.07 Å]", "Cd": "6 O at 2.25 to 2.42 Å [CdO₆ octahedron, angles 79 to 102°]", "S": "4 O (1 at 1.47 and 3 at 1.49 Å)", "O1 and O3": "1 S at 1.49 Å and 1 Cd at 2.27 to 2.29 Å (S–O–Cd 130 to 132°)", "O2": "2 Hg at 2.00 and 2.01 Å (114° apart) and 1 Cd at 2.25 Å", "O4": "1 S at 1.47 Å and 2 Hg at 2.75 and 2.81 Å", "O5": "1 S at 1.49 Å, 1 Cd at 2.27 Å (S–O–Cd 132°) and 1 Hg at 2.80 Å", "O6": "2 Hg at 2.03 and 2.05 Å (114° apart) and 2 Cd at 2.29 and 2.42 Å"}, "shortest_distances_of_other_pairs_Å": {"Hg–Hg": 3.38, "Hg–Cd": 3.55, "Cd–Cd": 3.64}, "lowest_mixture_of_other_formulas": [{"formula": "CdSO4", "space_group": "Pmn2_1", "share_of_atoms": 0.6, "formation_energy_eV_per_atom": -1.533, "structure_is_from": "the Materials Project"}, {"formula": "HgO", "space_group": "Pnma", "share_of_atoms": 0.4, "formation_energy_eV_per_atom": -0.403, "structure_is_from": "the Materials Project"}], "energy_above_that_mixture_meV_per_atom": -31}, "measured": ["Measured at an unlisted temperature: a = 6.793 Å, b = 7.205 Å, c = 7.359 Å, α = 73.22°, β = 66.50° and γ = 63.05° (Zeitschrift für Naturforschung B 59, 281, 2004; COD 7222687). The relaxed volume is 1.2% larger. In the measured cell, the relaxed fractional coordinates put every atom within 0.06 Å of its measured place.", "Measured: volume 14.59 Å³/atom (diffraction)."], "structure": {"cell": {"a": 6.803, "b": 7.216, "c": 7.41, "alpha": 73.37, "beta": 66.46, "gamma": 63.3}, "sites": [["Hg", "2i", 0.1577, 0.3605, 0.2851], ["Hg", "2i", 0.3401, 0.6358, 0.7162], ["Cd", "2i", 0.3313, 0.1297, 0.7226], ["S", "2i", 0.2066, 0.8661, 0.195], ["O", "2i", 0.0352, 0.104, 0.6753], ["O", "2i", 0.1478, 0.4703, 0.7644], ["O", "2i", 0.2069, 0.0645, 0.0617], ["O", "2i", 0.3059, 0.691, 0.0806], ["O", "2i", 0.3439, 0.8203, 0.3274], ["O", "2i", 0.4508, 0.2015, 0.3636]], "relaxed_in": "r²SCAN", "before_relaxation": {"source": "a measured one from the Crystallography Open Database", "space_group": "P-1", "cell": {"a": 6.793, "b": 7.205, "c": 7.359, "alpha": 73.22, "beta": 66.5, "gamma": 63.05}, "sites": [["Hg", "2i", 0.1585, 0.3593, 0.2808], ["Hg", "2i", 0.3393, 0.6371, 0.7196], ["Cd", "2i", 0.3315, 0.1314, 0.7217], ["S", "2i", 0.2064, 0.864, 0.1979], ["O", "2i", 0.029, 0.1091, 0.6761], ["O", "2i", 0.151, 0.4689, 0.7635], ["O", "2i", 0.1999, 0.0631, 0.0636], ["O", "2i", 0.3142, 0.6902, 0.0814], ["O", "2i", 0.3358, 0.8252, 0.329], ["O", "2i", 0.4498, 0.2007, 0.3636]]}}, "notes_on_the_results": {"notes": ["Through its 3 O, Hg1 shares corners with 3 Hg (Hg–O–Hg 94 to 114°), 3 Cd and 1 S. Through its 4 O, Hg2 shares an edge with 1 Cd, and corners with 3 Hg (Hg–O–Hg 94 to 114°), 2 Cd and 2 S. Through its 6 O, Cd shares edges with 1 Hg and 1 Cd, and corners with 5 Hg and 3 S. Through its 4 O, S shares corners with 3 Hg and 3 Cd.", "The formation energy is relative to solid Hg, hcp Cd, orthorhombic S₈ and O₂ molecules.", "The relaxed crystal is itself among the listed phases, one from the Materials Project, and the Materials Project or the COD lists a sample in its space group.", "No moments survive from a start with parallel spins.", "The band gap is indirect, from the zone-boundary point k = (0, 0, 0.5) to Γ. The least direct gap lies at Γ. Here k is in the reciprocal axes of the conventional cell."]}, "run_times": {"relaxation_and_ground_state": ["r²SCAN single point, 2 runs (20 atoms): 13 s (36 k-points, spin-polarised) and 16 s (150 k-points) on 16 vCPUs (AMD EPYC).", "r²SCAN single point (20 atoms, 3×3×3 k-mesh): 13 s on 4 vCPUs (AMD EPYC).", "r²SCAN relaxation (20 atoms, 36 k-points, 7 steps): 13 s on 16 vCPUs (AMD EPYC).", "r²SCAN single point with band energies, 3 runs (20 atoms, 36 k-points): from 7 s (bands at 29 k-points) to 17 s (bands at 154 k-points) on 16 vCPUs (AMD EPYC), summing to 33 s.", "r²SCAN+SOC single point with band energies (20 atoms, 3×3×3 k-mesh, bands at 14 k-points): 22 s on 16 vCPUs (AMD EPYC).", "Together these used 27 vCPU-minutes."]}}